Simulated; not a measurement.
{"formula": "ZnO", "space_group": "P6_3mc", "property": "relaxed structure and ground state", "method": {"name": "rev-vdW-DF2", "program": "VASP 6.6.1", "in_general": "The crystal is relaxed with density functional theory in VASP, a plane-wave PAW code, using rev-vdW-DF2, a nonlocal van der Waals functional, with spin. DFT starts from a learned potential's guess (PET-MAD or PET-OMat) where that lies near the starting structure, and from the starting structure too where the guess goes far. A few collinear magnetic orders are tried wherever a moment survives, and the relaxation keeps the starting symmetry unless such an order lowers it. All this is at 0 K, for perfectly ordered crystals, without zero-point energy, spin–orbit coupling or a Hubbard U. VASP gives the energies, forces and stresses, and our own optimiser moves the atoms and the cell, with the stress corrected for the finite cutoff."}, "structure": {"cell": {"a": 3.255, "c": 5.263}, "sites": [["Zn", "2b", "1/3", "2/3", 0], ["O", "2b", "1/3", "2/3", 0.3785]], "relaxed_in": "rev-vdW-DF2", "starting_structure": "a measured one from the Crystallography Open Database", "before_relaxation": {"space_group": "P6_3mc", "cell": {"a": 3.249, "c": 5.206}, "sites": [["Zn", "2b", "1/3", "2/3", 0], ["O", "2b", "1/3", "2/3", 0.379]]}}, "values": {"volume_Å3_per_atom": 12.07, "density_g_per_cm3": 5.6, "formation_energy_eV_per_atom": -1.552, "band_gap_eV": 0.76, "least_direct_gap_eV": 0.76, "magnetic_order": "none"}, "measured": ["Measured at 298 K: a = 3.249 Å and c = 5.206 Å (Schreyer et al., Journal of Applied Crystallography, 2014; COD 2300450). The relaxed volume is 1.5% larger. In the measured cell, the relaxed fractional coordinates put every atom within 0.01 Å of its measured place."], "notes_on_the_results": {"notes": ["Relaxed ZnO: space group P6_3mc, 4 atoms in the primitive cell, 12.07 Å³ per atom, 5.60 g/cm³", "Neighbours: Zn has 4 O (3 at 1.98 and 1 at 1.99 Å) [ZnO₄ tetrahedron]. O has 4 Zn (3 at 1.98 and 1 at 1.99 Å). The shortest Zn–Zn distance is 3.23 Å.", "Formation energy: −1.552 eV per atom, from hcp Zn (space group P6_3/mmc) and O₂ molecules.", "Magnetism: no moments survive from a start with parallel spins.", "Band gap (rev-vdW-DF2): 0.76 eV, direct, at Γ."]}, "run_times": {"this_calculation": ["VASP, rev-vdW-DF2 single point, 3 runs (4 atoms): from 20 s (144 k-points, spin-polarised, light settings) to 25 s (486 k-points) on 16 vCPUs (AMD EPYC), summing to 68 s.", "The learned potential PET-OMat, finite-difference Hessian to precondition DFT's relaxation (4 atoms): 8 s on 4 vCPUs (AMD EPYC).", "VASP, rev-vdW-DF2 relaxation (4 atoms, 245 k-points, 3 steps): 34 s on 16 vCPUs (AMD EPYC).", "VASP, rev-vdW-DF2 single point with band energies (4 atoms, 486 k-points, bands at 191 k-points): 47 s on 16 vCPUs (AMD EPYC).", "Together these used 40 vCPU-minutes."]}}